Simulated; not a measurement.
{"formula": "Bi2MgF12", "space_group": "P-1", "property": "electric field gradients and quadrupole couplings", "method": {"name": "r²SCAN+rVV10", "program": "dft", "known_error": "In our tests on 74 crystals, 83 quadrupole couplings of various elements lay typically 10% from the measured ones, and within 25% four times in five, though small ones can be far off."}, "notes": ["The gradients are for atoms at rest. Vzz is the tensor's principal value of largest size. A coupling is the size of eQVzz/h, for the isotope's tabulated quadrupole moment Q (Stone, IAEA, INDC(NDS)-0833, 2021, and for Bi arXiv:2503.19488). A site's number counts its element's sites in the structure's order. The gradients are calculated with harder PAW data than usual, which can change the gradients at elements other than Bi by about a tenth.", "Spin–orbit coupling is left out, which can move the gradients at and beside Bi. In our tests it moved some heavy elements' by next to nothing, and Bi's in Bi₂Se₃ by over half.", "The remaining notes are on the crystal's structure and ground state.", "The gap of a halide in r²SCAN+rVV10 is typically 25 to 35% too narrow, by our tests."], "caution": "The crystal's structure or ground state is in some doubt; see the notes after the results.", "structure": {"cell": {"a": 4.993, "b": 5.431, "c": 8.578, "alpha": 74.06, "beta": 89.55, "gamma": 63.44}, "sites": [["Bi", "2i", 0.2657, 0.5171, 0.7271], ["Mg", "1a", 0, 0, 0], ["F", "2i", -0.0012, 0.7433, 0.8737], ["F", "2i", 0.0507, 0.2481, 0.4617], ["F", "2i", 0.0633, 0.2571, 0.8044], ["F", "2i", 0.4433, 0.7539, 0.0599], ["F", "2i", 0.4455, 0.7507, 0.3805], ["F", "2i", 0.4688, 0.759, 0.7126]], "relaxed_in": "r²SCAN+rVV10", "starting_structure": "a guess, made by putting other elements into another crystal's structure, and relaxing or resizing it with learned potentials"}, "values": {"sites": {"Bi": {"Vzz_1e21_V_per_m2": 13.1, "asymmetry": 0.36, "Vzz_axis": "at 61° to its shortest bond (to F)", "isotope": "209Bi", "quadrupole_coupling_size_MHz": 134, "highest_NQR_line_MHz": 22.1}, "Mg": {"Vzz_1e21_V_per_m2": -0.34, "asymmetry": 0.54, "isotope": "25Mg", "quadrupole_coupling_size_MHz": 1.64, "highest_NQR_line_MHz": 0.468}, "F1": {"Vzz_1e21_V_per_m2": 15.6, "asymmetry": 0.13}, "F2": {"Vzz_1e21_V_per_m2": 22.1, "asymmetry": 0.03}, "F3": {"Vzz_1e21_V_per_m2": 16.2, "asymmetry": 0.11}, "F4": {"Vzz_1e21_V_per_m2": 14.7, "asymmetry": 0.18}, "F5": {"Vzz_1e21_V_per_m2": 20.7, "asymmetry": 0.03}, "F6": {"Vzz_1e21_V_per_m2": 21.0, "asymmetry": 0.03}}}, "ground_state": {"method": "r²SCAN+rVV10", "program": "dft", "energy_above_hull_meV_per_atom": 0, "magnetic_order": "none"}, "notes_on_the_results": {"notes": ["By Löwdin's projections, Bi's p orbital along the axis of Vzz holds 0.45 electrons, and the two across it 0.45 each on average. These counts move charge from anions to cations, so they compare only between sites with like neighbours, and to about 0.03 electron. In our tests an imbalance of under 0.2 electron followed the gradient poorly.", "The remaining notes are on the crystal's structure and ground state.", "Learned potentials relaxed some other structures of this formula and put them higher, and DFT didn't calculate them, so one may still be lower."]}, "run_times": {"this_property": ["r²SCAN+rVV10 single point with electric field gradients (15 atoms, 224 k-points, 800 eV cutoff): 28 s on 16 vCPUs (AMD EPYC).", "r²SCAN+rVV10 single point (15 atoms, 224 k-points): 15 s on 16 vCPUs (AMD EPYC).", "Together these used 11 vCPU-minutes."]}}